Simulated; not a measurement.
{"formula": "Zn3InGaO6", "space_group": "R3m", "property": "spontaneous polarisation and its reversal", "method": {"name": "r²SCAN, with a search for a non-polar structure from which the Berry phase could be followed, at 0 K", "program": "The DFT code, with our own scripts for that search", "known_error": "The search can miss a real ferroelectric, as in our tests it did NaNO₂, which reverses by turning its groups."}, "notes": ["The remaining notes are on the crystal's structure and ground state.", "The gap of an oxide of Zn, Cd, In or tetravalent Sn in r²SCAN is often half the real one."], "values": {"spontaneous_polarisation_μC_per_cm2": null, "switching_barrier_upper_bound_meV_per_atom": null, "polar_well_depth_upper_bound_meV_per_atom": null, "ideal_switching_field_upper_bound_MV_per_cm": null}, "structure": {"cell": {"a": 3.288, "c": 41.393}, "sites": [["Zn", "3a", 0, 0, 0], ["Zn", "3a", 0, 0, 0.1243], ["Zn", "3a", 0, 0, 0.5197], ["In", "3a", 0, 0, 0.2599], ["Ga", "3a", 0, 0, 0.3955], ["O", "3a", 0, 0, 0.0624], ["O", "3a", 0, 0, 0.1719], ["O", "3a", 0, 0, 0.3481], ["O", "3a", 0, 0, 0.4431], ["O", "3a", 0, 0, 0.5671], ["O", "3a", 0, 0, 0.9528]], "relaxed_in": "r²SCAN", "starting_structure": "a calculated one from the Materials Project"}, "ground_state": {"method": "r²SCAN", "program": "dft", "energy_above_hull_meV_per_atom": 14, "magnetic_order": "none"}, "notes_on_the_results": {"notes": ["No polarisation is given. It would be the change from a non-polar structure that lies halfway between the crystal and a copy with its whole polarisation reversed. No such structure was found in the crystal's own cell that the atoms could reach by moving directly, without colliding. A non-polar structure that leads to no such copy may still lie nearby. Each atom is taken straight to a nearby place of its kind in the reversed copy, so routes on which a group turns far, and most on which layers slide, aren't tried."]}}